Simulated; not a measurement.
{"formula": "CsCu4Se3", "space_group": "P4/mmm", "property": "electric field gradients and quadrupole couplings", "method": {"name": "r²SCAN", "program": "dft", "known_error": "In our tests on 74 crystals, 83 quadrupole couplings of various elements lay typically 10% from the measured ones, and within 25% four times in five, though small ones can be far off."}, "notes": ["The gradients are for atoms at rest. Vzz is the tensor's principal value of largest size. A coupling is the size of eQVzz/h, for the isotope's tabulated quadrupole moment Q (Stone, IAEA, INDC(NDS)-0833, 2021). A site's number counts its element's sites in the structure's order."], "caution": "Some of these results are doubtful; see the notes after them.", "values": {"sites": {"Cs": {"Vzz_1e21_V_per_m2": -6.46, "asymmetry": 0.0, "isotope": "133Cs", "quadrupole_coupling_size_MHz": 0.536, "highest_NQR_line_MHz": 0.115}, "Cu": {"Vzz_1e21_V_per_m2": -3.61, "asymmetry": 0.22, "Vzz_axis": "at right angles to c", "isotope": "63Cu", "quadrupole_coupling_size_MHz": 19.2, "highest_NQR_line_MHz": 9.68}, "Se1": {"Vzz_1e21_V_per_m2": -3.79, "asymmetry": 0.0}, "Se2": {"Vzz_1e21_V_per_m2": -2.23, "asymmetry": 0.0}}}, "structure": {"cell": {"a": 4.067, "c": 10.21}, "sites": [["Cs", "1a", 0, 0, 0], ["Cu", "4i", 0, 0.5, 0.3505], ["Se", "1b", 0, 0, 0.5], ["Se", "2h", 0.5, 0.5, 0.2229]], "relaxed_in": "r²SCAN", "starting_structure": "a calculated one from the Materials Project"}, "ground_state": {"method": "r²SCAN", "program": "dft", "energy_above_hull_meV_per_atom": 20, "magnetic_order": "none"}, "notes_on_the_results": {"notes": ["By Löwdin's projections, Cu's d orbitals hold 9.79 electrons, and dxy + dx²−y² − (dxz + dyz)/2 − dz² is 0.00, with z along the axis of Vzz. These counts move charge from anions to cations, so they compare only between sites with like neighbours, and to about 0.03 electron. A positive imbalance makes Vzz more positive, but uneven p orbitals, which aren't counted, often outweigh it.", "At Cs, Se1 and Se2, a coarser mesh of k-points may change the gradient by up to a quarter, or by 0.04 × 10²¹ V/m² where it is small."]}, "run_times": {"this_property": ["r²SCAN single point with electric field gradients (8 atoms, 2,312 k-points): 13 s on 16 vCPUs (AMD EPYC).", "r²SCAN single point with electric field gradients (8 atoms, 1,152 k-points): 33 s on 4 vCPUs (AMD EPYC).", "r²SCAN single point (8 atoms, 576 k-points): 25 s on 4 vCPUs (AMD EPYC).", "Together these used 7.3 vCPU-minutes."]}}